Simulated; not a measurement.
{"formula": "Hf4ZrZn", "space_group": "P4/mmm", "property": "Bader charges", "method": {"name": "r²SCAN, with Bader's analysis of the density", "program": "our DFT code", "known_error": "In our tests on over 100 crystals, our DFT code's and VASP's mean charges of an element differed by 0.01 e in the median, and by about 0.3 e at most, in perchlorates, where our DFT code's match a calculation with all the electrons."}, "notes": ["Sites are numbered by element in the order of the structure's list, and are given only where an element's atoms differ by 0.05 e or more.", "A Bader charge is not an oxidation state: in a salt it's usually smaller, and in an alloy it also counts how the atoms share the space.", "Our own script averages the atoms' charges, and gives any maximum of the density on a bond between two like atoms of a non-metal or metalloid to those atoms.", "Electrons between the atoms, as in an electride, count as an atom's unless the density has a maximum there.", "The values leave out spin–orbit coupling."], "structure": {"cell": {"a": 3.192, "c": 12.46}, "sites": [["Hf", "2g", 0, 0, 0.3559], ["Hf", "2h", 0.5, 0.5, 0.1857], ["Zr", "1a", 0, 0, 0], ["Zn", "1d", 0.5, 0.5, 0.5]], "relaxed_in": "r²SCAN", "starting_structure": "a calculated one from the Alexandria database"}, "values": {"mean_charges_e": {"Hf": 0.25, "Zr": 0.17, "Zn": -1.15}, "charges_of_unlike_sites_e": {"Hf1": 0.37, "Hf2": 0.12}, "mean_basin_volumes_Å3": {"Hf": 21.1, "Zr": 22.3, "Zn": 20.0}}, "ground_state": {"method": "r²SCAN", "program": "our DFT code", "energy_above_hull_meV_per_atom": 49, "magnetic_order": "none"}, "run_times": {"this_property": ["Our DFT code, r²SCAN single point with Bader charges (6 atoms, 676 k-points): 31 s on 4 vCPUs (AMD EPYC)."]}}